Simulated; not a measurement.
{"formula": "Ni2CuZn", "space_group": "I4/mmm", "property": "optical response and colour of a metal", "method": {"name": "r²SCAN", "program": "dft", "known_error": "In our tests on 21 metals, its reflectance near 633 nm missed the measured one by 4 percentage points in the median, but by 19 to 28 in copper, TiN and AuAl₂, and in an earlier test by 38 in VN."}, "notes": ["The spectrum is that of independent particles, without local fields or spin–orbit coupling. The free electrons' damping isn't calculated, but taken as 0.1 eV. The transitions between bands are smeared by 0.1 eV, and their lifetimes, which would smooth peaks and dips, are left out.", "A reflectance is a flat surface's at normal incidence, and the colour is that of its mirror reflection in daylight. They and ε are means over polarisations. The film is free-standing and has that mean ε, and the sunlight is AM1.5G. The sphere is far smaller than the wavelength, and a value for a range is a mean over photon energy.", "r²SCAN puts the filled d bands of Cu too high, so any transitions from them begin too low, in a true metal by some tenths of an eV.", "The lowest plasmon is taken as the first energy at which ε₁ rises through zero with an ε₂ under 2, or under 5 if that zero is sharp. The strongest peak of energy loss can lie far higher. Over 8 eV ε₁ often grazes zero, so the plasmon can be many eV wide, and another zero could have counted. Its energy hasn't been tested against measurement."], "structure": {"cell": {"a": 3.662, "c": 6.685}, "sites": [["Ni", "4d", 0, 0.5, 0.25], ["Cu", "2a", 0, 0, 0], ["Zn", "2b", 0, 0, 0.5]], "relaxed_in": "r²SCAN", "starting_structure": "a calculated one from the Alexandria database"}, "values": {"unscreened_plasma_energy_of_free_electrons_eV": 6.04, "least_unscreened_plasma_energy_over_polarisations_eV": 5.66, "polarisation_of_plasmon_and_onset": "along c", "lowest_plasmon_eV": 10.94, "interband_onset_eV": null, "reflectance_percent": {"450 nm": 52, "550 nm": 58, "633 nm": 60, "650 nm": 61}, "permittivity_at_633_nm": {"ε1": -6.3, "ε2": 18}, "interband_ε2": {"0.5 eV": 28, "0.75 eV": 28, "1 eV": 24, "1.25 eV": 24, "1.5 eV": 23, "2 eV": 17, "3 eV": 11, "5 eV": 8.7}, "plasmonic_quality_−ε1/ε2_at_633_nm": 0.35, "colour_CIELAB": {"L*": 81, "a*": 0, "b*": 5, "C*": 5}, "sunlight_absorbed_by_an_opaque_piece_percent": 36, "daylight_through_a_10_nm_film_percent": 27, "width_of_hyperbolic_range_eV": 0.0, "absorption_of_a_small_sphere_in_water_um2_per_um3": {"400 to 700 nm": 19, "700 to 1350 nm": 5.3}, "mean_interband_ε2_from_800_to_2500_nm": 26}, "ground_state": {"method": "r²SCAN", "program": "dft", "energy_above_hull_meV_per_atom": 27, "magnetic_order": "none"}, "notes_on_the_results": {"notes": ["The free electrons' plasma energy is 6.04 eV (5.7 across c and 6.8 along c). The plasmon is given for light polarised along c, where the crystal conducts best. That polarisation's ε₁ first rises through zero at 4.49 eV, but with an ε₂ of 6.2 that is too damped to count as a plasmon. The lowest zero that is sharp, or has little loss, is the plasmon at 10.94 eV.", "Up to 8 eV, the mean ε₂ of the transitions between bands has a local peak of 8.7 at 5.0 eV. For light polarised along c, the ε₂ of the transitions between bands is already over 1 at 0.3 eV, the lowest energy that is looked at, so no onset is given. A clear window, in which it stays under 1 just above the plasmon, is looked for only where the plasmon lies under 5 eV.", "At 633 nm, depending on the polarisation, it reflects 58% across c and 65% along c, a contrast of 7 points.", "Between 0.5 and 5 eV, a small sphere of it in water absorbs with its most prominent peak at 4.40 eV, where its cross-section for each volume is 63 μm² per μm³ and ε is −1.5 + 6.7i for the polarisation that absorbs most. The sphere's plasmon needs ε₁ near −3.5 and a small ε₂.", "From 4.50 eV to 4.78 eV, ε₁ is negative for one polarisation and positive for another, and that is the widest of several such stretches. But to count as hyperbolic it has to be larger in size than ε₂ in both, and no such range is 0.05 eV wide. Within that stretch it comes nearest at 4.58 eV, where ε is −0.55 + 6.8i across c and 0.53 + 6.3i along c."]}, "run_times": {"this_property": ["r²SCAN single point with independent-particle optics (4 atoms, 12×12×12 k-mesh, 61 bands, k·p interpolation between the k-points): 58 s on 4 vCPUs (AMD EPYC)."]}}